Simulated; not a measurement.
{"formula": "Cu2CdGeTe2Se2", "space_group": "C2", "property": "point defect", "of": {"defect": "Al on Ge's site"}, "method": {"name": "r²SCAN+rVV10 supercell at one k-point, searched from several starting structures in PBEsol, corrected for its size, and set against HSE06's band edges", "program": "VASP 6.6.1, with our DFT code for the band edges and the permittivity, and pydefect 0.10.1 for the correction", "known_error": "Twenty-four acceptors' levels were 0.26 eV from measured ones on average, and mostly too deep; formation energies were 0.5 eV off for Schottky and Frenkel pairs, nearly all in halides, and a like calculation of neutral oxygen vacancies was 0.8 eV off."}, "notes": ["Charges from +1 to −1 were calculated, in a supercell of 48 atoms whose images lie 11.0 Å apart. There, at one mean-value k-point, away from Γ, VASP relaxed eight defect structures with PBEsol, and then, with r²SCAN+rVV10, the best at each charge that the defect held. A relaxation stops, often at its first step in the second functional, once it is predicted to gain under 4 meV more in the first or 8 meV in the second, and that gain is counted. One that runs out of steps may have up to 50 meV left. The size correction (after Kumagai and Oba) uses a static permittivity of 12.5 to 13.6 by axis, from our DFT code's perturbation theory with r²SCAN. That functional gives this crystal a direct gap of only 0.20 eV, so the permittivity is a rough one, from a coarse k-mesh that avoids the points of high symmetry.", "Only the nearest neighbours are listed, so longer bonds may be left out.", "The remaining notes are on the crystal's structure and ground state.", "The ground state's two gaps alone don't show whether spin–orbit coupling has inverted the bands.", "r²SCAN+rVV10 puts Cu's and Ag's filled d levels too high, so such a compound's gap is typically 0.6 to 1.1 eV too narrow, and can close."], "structure": {"cell": {"a": 12.835, "b": 5.953, "c": 5.943, "beta": 116.65}, "sites": [["Cu", "4c", 0.2498, 0, 0.2764], ["Cd", "2a", 0, 0.4912, 0], ["Ge", "2b", 0, 0.0285, 0.5], ["Te", "4c", 0.1401, 0.7749, 0.8708], ["Se", "4c", 0.1336, 0.2421, 0.3976]], "relaxed_in": "r²SCAN+rVV10", "starting_structure": "a calculated one from the Open Quantum Materials Database"}, "values": {"host_band_gap_eV": 0.79, "stable_charges": [0, -1], "transition_levels": [{"charges": "0/-1", "above_valence_band_eV": 0.04, "below_conduction_band_eV": 0.75, "kind": "shallow acceptor"}], "formation_energy_with_fermi_level_at_valence_band_top_eV": {"0": 0.92, "-1": 0.96}, "formation_energy_with_fermi_level_in_mid_gap_eV": 0.56, "growth_for_these_energies": {"favours_the_defect": "most", "chemical_potentials_from_elements_at_0_K_eV": {"Al": -1.86, "Ge": 0.0}, "in_equilibrium_with": ["the phases into which the crystal would decompose, in its place", "elemental Ge", "solid CdSe from the Materials Project", "solid GeTe from Alexandria", "solid Cu₅Ge₂Se₇ (structure by analogy)", "solid Cu₃GeTe₄ (structure by analogy)", "solid CdAl₂Se₄ from the Materials Project"]}}, "ground_state": {"method": "r²SCAN+rVV10", "program": "our DFT code", "energy_above_hull_meV_per_atom": 21, "magnetic_order": "none"}, "notes_on_the_results": {"notes": ["Aligned by the mean electrostatic potential, HSE06's valence-band top lies 0.45 eV below r²SCAN+rVV10's, and its conduction-band bottom 0.15 eV above r²SCAN+rVV10's, whose gap is 0.19 eV with the supercell's settings. These values leave out spin–orbit coupling, which narrows the ground state's gap by 0.07 eV. Unless it is said below, a deep level stays put while those edges move, so its depth changes by that edge's shift.", "The level (0/−1) is shallow: no deeper state of its hole was found by a search that began in PBEsol, and a hydrogen-like model with a calculated band mass of 0.49 free-electron masses binds it by roughly 0.038 eV.", "At a charge of −1, it has 2 Se at 2.38 Å and 2 Te at 2.60 Å, where Ge had 2 Se at 2.42 Å and 2 Te at 2.61 Å.", "These energies put the crystal 21 meV per atom above its competing phases of other formulas, which is within the functional's error, so it is taken as level with them, which narrows the chemical potentials' range or fixes them."]}, "run_times": {"this_property": ["Our DFT code, r²SCAN single point, 2 runs (8 atoms): 12 s (48 k-points) and 20 s (200 k-points) on 4 vCPUs (AMD EPYC).", "Our DFT code, r²SCAN single point with band energies (8 atoms, 135 k-points, bands at 179 k-points): 12 s on 16 vCPUs (Intel Xeon).", "Our DFT code, r²SCAN single point with band energies (8 atoms, 135 k-points, bands at 5 k-points): 14 s on 4 vCPUs (AMD EPYC).", "Our DFT code, HSE06 single point with band energies, 2 runs (8 atoms, 75 k-points): 2.1 min (bands at 1 k-point) and 2.5 min (bands at 5 k-points) on 16 vCPUs (AMD EPYC).", "Our DFT code, HSE06 single point (8 atoms, 75 k-points): 99 s on 16 vCPUs (AMD EPYC).", "Our DFT code, r²SCAN single point with band energies (8 atoms, 5×5×5 k-mesh, bands at 4 k-points): 20 s on 4 vCPUs (AMD EPYC).", "Our DFT code, r²SCAN DFPT permittivity and Born charges with their ground state (8 atoms, 42 k-points): 3.2 min on 16 vCPUs (AMD EPYC).", "Our DFT code, r²SCAN DFPT Γ-point phonons with their ground state (8 atoms, 42 k-points): 15 min on 16 vCPUs (AMD EPYC).", "pydefect, finite-size charge corrections, 7 runs: 2 to 3 s each on 4 vCPUs (AMD EPYC), summing to 15 s.", "Its runs, timed or not, include those on the perfect crystal, and any on an element, but not those behind its hull of competing phases."]}}